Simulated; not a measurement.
{"title": "Diffusion of Y through Zr, by vacancies", "series": ["Guests in Zr, on the host's site", "Y in elemental metals, on the host's site"], "method": "Plane-wave PAW DFT in our DFT code, in a neutral periodic cell of the ideal crystal, of fixed size, at 0 K, with no zero-point energy or spin–orbit coupling. The learned potential PET-MAD-S 1.6 proposed starting structures, and gives none of the values. r²SCAN relaxed them with quicker settings: a 2×2×2 k-mesh, a smearing of 0.2 eV, coarser grids, larger cores for a host's late metals, and plane waves that fade out around 390 eV. r²SCAN's energies are single points at those structures, on a 5×5×4 mesh (interpolated from a coarser one) with that cutoff at 390 eV and a search for lower electronic and magnetic states, and are extrapolated from a smearing of 0.1 eV to none. PBEsol, RPBE and optB86b-vdW gave single points on the coarse mesh, with spin only where r²SCAN has moments and with those structures stretched to each one's own lattice, and take r²SCAN's correction for the mesh.", "search": "The potential found 7 forms and tried 35 paths between them. r²SCAN then made 8 relaxations, screened the saddles that could matter by single points, and made 14 climbing-image elastic bands, from bent starts. No saddle's vibrations were calculated. The search allows one vacancy, within 5.8 Å of the guest, and at most one host atom on a wrong site, so it leaves out clusters of vacancies. This is diffusion through the perfect lattice, while in a real film grain boundaries are often much faster.", "definitions": "The migration barrier is the highest saddle of the lowest path found on which the guest can travel without end, over the defect's lowest form. The pair has to travel as a whole, so the vacancy must also get round the guest, or leave it and come back. A binding energy is positive where the two attract. The activation energies are the highest saddle over the lone guest on its site, with and without the cost of making the vacancy, and hold at low temperature while few guests are paired. But where a vacancy costs less than the binding energy, most guests on these sites are paired in equilibrium, so the one with equilibrium vacancies counts from the pair, and equals the migration barrier. Clusters aren't allowed for. A guest that prefers another sort of site has to pay that difference too. A removed host atom joins the host. A relaxation volume is by how much the defect would swell the crystal at a fixed shape (which the bulk modulus also assumes), and directions are on the conventional cell's three axes.", "known_errors": "Against measurements, the main method's activation energies were 7% off on average (0.23 eV, and at worst 32% too low, for Pt in Pt) for self-diffusion in 9 metals, and 6% off on average (0.22 eV, and at worst 17% too high, for Al in Zr) for 14 solutes in Ni, W, Ti and Zr. Differences between guests in one host were off by 0.28 eV, which is 74% of their mean size, and 10 of the 11 over 0.3 eV had the right sign. That misses our mark for the differences. The barrier wasn't checked apart from the other terms. In tests, a final mesh 1.6 times as dense moved 9 barriers by 0.01 eV on average (0.4% of their size, and 0.03 eV at most), and 21 vacancies' formation energies by 0.03 eV on average (1.4% of their size, and 0.13 eV at most). Cells of twice the size moved 14 barriers by 0.09 eV on average (3.0% of their size, and 0.39 eV at most), and 12 vacancies' formation energies by 0.07 eV on average (2.3% of their size, and 0.29 eV at most). VASP in our DFT code's place moved 7 barriers by 0.01 eV on average (0.3% of their size, and 0.02 eV at most), and 4 vacancies' formation energies by 0.01 eV on average (0.3% of their size, and 0.02 eV at most). The search can miss a lower path or form. Of 53 routes that a test searched again, twice as hard and with other potentials, 4 ended with a saddle or a resting form over 0.1 eV lower, and 2 with one that much higher, by up to 23% of the barrier. Binding energies are less sure in proportion. The denser mesh moved 7 of them by 0.03 eV on average (9% of their size, and 0.06 eV at most), and the larger cells moved 10 by 0.04 eV (10%, and 0.14 eV at most).", "host": {"name": "Zr", "structure": "hexagonal close-packed", "space_group": "P6_3/mmc (194)", "r²SCAN lattice constants, Å": [3.245, 3.245, 5.155], "r²SCAN bulk modulus, GPa": 95, "supercell": "96 sites, at least 12.98 Å from their images"}, "values": {"migration barrier, eV": {"r²SCAN": 0.76, "PBEsol": 0.6, "RPBE": 0.68, "optB86b-vdW": 0.61}, "vacancy's formation energy, eV": {"r²SCAN": 2.29, "PBEsol": 2.18, "RPBE": 2.05, "optB86b-vdW": 2.17}, "activation energy with equilibrium vacancies, eV": {"r²SCAN": 2.89, "PBEsol": 2.62, "RPBE": 2.59, "optB86b-vdW": 2.63}, "binding energy of the lowest pair, eV": {"r²SCAN": 0.16, "PBEsol": 0.16, "RPBE": 0.14, "optB86b-vdW": 0.15}, "activation energy at a fixed concentration of vacancies, eV": {"r²SCAN": 0.6, "PBEsol": 0.44, "RPBE": 0.54, "optB86b-vdW": 0.46}, "r²SCAN binding energy of a pair 5.62 Å apart, partly with the quicker settings, eV": 0.01, "the path's highest hop that moves the guest": {"in which": "the guest moves 2.88 Å", "its top over the lowest pair, eV": {"r²SCAN": 0.46, "PBEsol": 0.3, "RPBE": 0.41, "optB86b-vdW": 0.33}}, "directions": "That barrier is for travel within the (0 0 1) plane or any equivalent. A vacancy that goes further than 5.8 Å from the guest wasn't tried, and might open more directions at that barrier.", "migration barrier in all three dimensions (an upper bound), eV": {"r²SCAN": 0.78, "PBEsol": 0.65, "RPBE": 0.72, "optB86b-vdW": 0.67}, "agreement": "r²SCAN, PBEsol, RPBE and optB86b-vdW put the migration barrier from 0.60 to 0.76 eV, a spread of 21% of r²SCAN's value."}, "rates": {"about": "Each is log₁₀ of a rate in s⁻¹, as ν exp(−E/kT) with that functional's energy. ν is 1.9 THz, the frequency in a sine-shaped well of the limiting hop's r²SCAN height, length and mass. That leaves out the entropy and the number of equivalent hops, which can add two or more decades, and an error of 0.1 eV is 0.75 decades at 400 °C.", "one pair's passages over the highest saddle": {"100 °C": {"r²SCAN": 2.0, "PBEsol": 4.2, "RPBE": 3.0, "optB86b-vdW": 4.0}, "400 °C": {"r²SCAN": 6.6, "PBEsol": 7.8, "RPBE": 7.1, "optB86b-vdW": 7.7}, "800 °C": {"r²SCAN": 8.7, "PBEsol": 9.5, "RPBE": 9.1, "optB86b-vdW": 9.4}}, "one guest atom's, with equilibrium vacancies": {"100 °C": {"r²SCAN": -26.8, "PBEsol": -23.1, "RPBE": -22.7, "optB86b-vdW": -23.3}, "400 °C": {"r²SCAN": -9.4, "PBEsol": -7.3, "RPBE": -7.1, "optB86b-vdW": -7.4}, "800 °C": {"r²SCAN": -1.3, "PBEsol": -0.0, "RPBE": 0.1, "optB86b-vdW": -0.1}}}, "the lowest form, in r²SCAN": {"form": "The guest is on a site of Zr, 0.32 Å from its centre. Empty site: Zr (2.9 Å from the guest).", "guest's nearest atoms' distances, Å": {"Zr": [3.17, 3.17, 3.23, 3.23, 3.3, 3.3, 3.31, 3.4, 3.4, 3.43, 3.43]}, "guest's moment, μB": 0.0, "relaxation volume, Å³": -3.6, "atoms around the guest (x y z from it, Å)": "Zr -1.89 -0.92 2.37; Zr -0.14 2.10 2.37; Zr 1.54 -2.82 -0.31; Zr 3.21 0.08 -0.31; Zr -1.77 -2.77 -0.29; Zr 1.52 2.92 -0.29; Zr 1.54 -0.89 -2.79; Zr -3.39 0.07 -0.27; Zr -1.76 2.90 -0.27; Zr -1.74 -0.86 -2.83; Zr -0.12 1.94 -2.83"}, "the highest saddle, in r²SCAN": {"on a hop in which": "an atom of Zr moves 3.17 Å", "that atom's nearest atoms' distances, Å": {"Zr": [2.85, 3.01, 3.03, 3.19, 3.21, 3.22, 3.58, 3.59], "Y": [3.62]}, "guest's nearest atoms' distances, Å": {"Zr": [3.17, 3.21, 3.21, 3.24, 3.24, 3.24, 3.29, 3.29, 3.34, 3.41, 3.45, 3.62]}, "guest's moment, μB": 0.0, "relaxation volume, Å³": -6.0, "atoms around the guest (x y z from it, Å)": "Zr 1.45 2.82 0.00; Zr 1.55 -1.03 -2.61; Zr 1.54 -1.03 2.62; Zr -0.16 1.89 2.63; Zr -0.16 1.89 -2.63; Zr 1.22 -3.01 0.00; Zr -1.78 -1.01 -2.58; Zr -1.78 -1.01 2.57; Zr -1.78 2.83 0.00; Zr -3.41 -0.03 0.00; Zr -1.85 -2.92 0.00"}, "path": {"about": "Energies here are r²SCAN's with the quicker settings, over form A, which is the lowest with the final ones. These hops can be repeated without end, and each round advances the guest by 2.81 Å along [2 1 0] on average.", "forms": {"A": {"energy, eV": 0.0, "form": "The guest is on a site of Zr, 0.32 Å from its centre. Empty site: Zr (2.9 Å from the guest)."}, "B": {"energy, eV": 0.08, "form": "The guest is on a site of Zr, 0.19 Å from its centre. Empty site: Zr (3.1 Å from the guest)."}, "C": {"energy, eV": 0.2, "form": "The guest is on a site of Zr, 0.01 Å from its centre. Empty site: Zr (5.6 Å from the guest)."}, "D": {"energy, eV": 0.15, "form": "The guest is on a site of Zr, 0.03 Å from its centre. Empty site: Zr (5.6 Å from the guest)."}}, "hops": [{"from": "B", "to": "C", "in which": "an atom of Zr moves 3.17 Å", "top, eV": 0.75}, {"from": "C", "to": "B", "in which": "an atom of Zr moves 3.17 Å", "top, eV": 0.75}, {"from": "B", "to": "D", "in which": "an atom of Zr moves 3.2 Å", "top, eV": 0.69}, {"from": "D", "to": "B", "in which": "an atom of Zr moves 3.2 Å", "top, eV": 0.69}, {"from": "B", "to": "B", "in which": "the guest moves 2.88 Å", "top, eV": 0.43}]}, "run_times": ["r²SCAN relaxation of the perfect supercell, in our DFT code (96 atoms): 91 s on 16 vCPUs (AMD EPYC).", "r²SCAN single points at the full cutoff, on the fine mesh with a search for lower electronic states, and on the coarse mesh, in our DFT code, 2 runs (95 to 96 atoms): 557 to 639 s each on 16 vCPUs (AMD EPYC).", "single points in PBEsol, RPBE, optB86b-vdW, in our DFT code, 2 runs (95 to 96 atoms): 147 to 154 s each on 8 vCPUs (AMD EPYC).", "relaxations of a reference crystal or molecule in each functional, in our DFT code, 4 runs (2 atoms): 6 to 22 s each on 8 vCPUs (AMD EPYC, Intel Xeon).", "a search for forms and paths with the learned potential PET-MAD-S 1.6, which only proposes structures (95 atoms): 264 s on 8 vCPUs (AMD EPYC).", "a stretch of the search for the lowest path, which is many r²SCAN relaxations and elastic bands, in our DFT code (95 atoms): 295 s on one H100.", "r²SCAN single points at the full cutoff, on the fine mesh with a search for lower electronic states, and on the coarse mesh, in our DFT code, 10 runs (95 to 96 atoms): 35 to 67 s each on one H100.", "single points in PBEsol, RPBE, optB86b-vdW, in our DFT code, 2 runs (95 to 96 atoms): 10 to 202 s each on one H100.", "a search for single sites' forms with the learned potential PET-MAD-S 1.6, which only proposes structures, 2 runs (95 to 96 atoms): 40 to 129 s each on 4 vCPUs (AMD EPYC).", "r²SCAN relaxations of one site, in our DFT code, 2 runs (95 to 96 atoms): 86 to 183 s each on 8 vCPUs (AMD EPYC, AMD EPYC 9755)."]}